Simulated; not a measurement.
{"series": "Core levels after adsorption of light diatomic gases on bare Co(0001)", "what_changes": "the molecule", "about": "These values are gathered from the members' own records, and the series may have further members that aren't given here. A pair of members is compared in the methods that have both. The methods disagree on it if two put it in opposite orders, each by more than any stated margin, and it's otherwise too close to tell if one is within that margin. Signs are counted likewise. A percentage is null where the mean size is within the margin. Agreement between methods doesn't show that they're right.", "quantities": [{"quantity": "shift of the named atom's line from the free molecule's, in eV", "methods_and_checks": ["Plane-wave PAW DFT in VASP 6.6.1, as the difference of total energies with and without a core hole, corrected on a surface for the hole's periodic images. Each functional takes the same structure, which r²SCAN+rVV10 in our DFT code relaxed, mostly from a learned potential's proposal. Each element's binding energies are tied to one measured line, so the functionals' agreement on their size shows little, and it's their changes between members that test them. The runs have a frozen core, and on our test molecules r²SCAN's 2p shifts of Al, Si, P and S were on average 6 to 7% larger than all-electron PySCF's, by up to 0.6 eV, and some metals' were off by as large a share or more. A small shift whose initial- and final-state parts nearly cancel can be off by a larger one. A member with unlike atoms of an element gives the sort that its note names. Unless the quantity names an element, that atom can be of another element from one member to the next, as the one that binds comes first. Outside metals each face has its own zero, its vacuum level, so a change of binding energy between faces includes that of their potentials, and spectra wouldn't show it as it stands. Members can differ in their site and coverage, and their own records have the known errors."], "members": [{"member": "N2", "note": "1s of N in N2, bonded to N, and to Co of the surface; counted from free N2's N bonded to N", "r²SCAN": -4.75, "RPBE": -4.84, "PBEsol": -4.54}, {"member": "CO", "note": "1s of C in CO, bonded to O, and to 3 Co of the surface; counted from free CO's C bonded to O", "r²SCAN": -6.11, "RPBE": -6.21, "PBEsol": -5.97}], "agreement": {"margin": 0.1, "all methods": {"on_each_member's_sign": {"agree": 2, "disagree": 0}, "on_each_pair's_order": {"agree": 1, "disagree": 0}}, "RPBE against r²SCAN": {"on_each_member's_sign": {"agree": 2, "disagree": 0}, "on_each_pair's_order": {"agree": 1, "disagree": 0}, "mean_difference": -0.095, "mean_absolute_difference_as_percent_of_the_mean_size": 1.7, "mean_absolute_difference_in_changes_between_members_as_percent_of_their_mean_size": 0.7}, "PBEsol against r²SCAN": {"on_each_member's_sign": {"agree": 2, "disagree": 0}, "on_each_pair's_order": {"agree": 1, "disagree": 0}, "mean_difference": 0.175, "mean_absolute_difference_as_percent_of_the_mean_size": 3.2, "mean_absolute_difference_in_changes_between_members_as_percent_of_their_mean_size": 5.1}}}, {"quantity": "shift from the substrate's own line, of a surface atom that the species has changed, in eV", "methods_and_checks": ["Plane-wave PAW DFT in VASP 6.6.1, as the difference of total energies with and without a core hole, corrected on a surface for the hole's periodic images. Each functional takes the same structure, which r²SCAN+rVV10 in our DFT code relaxed, mostly from a learned potential's proposal. Each element's binding energies are tied to one measured line, so the functionals' agreement on their size shows little, and it's their changes between members that test them. The runs have a frozen core, and on our test molecules r²SCAN's 2p shifts of Al, Si, P and S were on average 6 to 7% larger than all-electron PySCF's, by up to 0.6 eV, and some metals' were off by as large a share or more. A small shift whose initial- and final-state parts nearly cancel can be off by a larger one. A member with unlike atoms of an element gives the sort that its note names. Unless the quantity names an element, that atom can be of another element from one member to the next, as the one that binds comes first. Outside metals each face has its own zero, its vacuum level, so a change of binding energy between faces includes that of their potentials, and spectra wouldn't show it as it stands. Members can differ in their site and coverage, and their own records have the known errors."], "members": [{"member": "N2", "note": "2p3/2 of surface Co bonded to 9 Co, and to N of the species; its own record has a doubt", "r²SCAN": 0.03, "RPBE": 0.03, "PBEsol": 0.02}, {"member": "CO", "note": "2p3/2 of surface Co bonded to 9 Co, and to C of the species; its own record has a doubt", "r²SCAN": -0.08, "RPBE": -0.12, "PBEsol": -0.14}, {"member": "O2", "note": "2p3/2 of surface Co bonded to 9 Co, and to O of the species; its own record has a doubt", "r²SCAN": -0.03, "RPBE": -0.06, "PBEsol": -0.07}], "agreement": {"margin": 0.1, "all methods": {"on_each_member's_sign": {"agree": 0, "disagree": 0, "too_close_to_tell": 3}, "on_each_pair's_order": {"agree": 1, "disagree": 0, "too_close_to_tell": 2}}, "RPBE against r²SCAN": {"on_each_member's_sign": {"agree": 0, "disagree": 0, "too_close_to_tell": 3}, "on_each_pair's_order": {"agree": 1, "disagree": 0, "too_close_to_tell": 2}, "mean_difference": -0.0233, "mean_absolute_difference_as_percent_of_the_mean_size": null, "mean_absolute_difference_in_changes_between_members_as_percent_of_their_mean_size": null}, "PBEsol against r²SCAN": {"on_each_member's_sign": {"agree": 0, "disagree": 0, "too_close_to_tell": 3}, "on_each_pair's_order": {"agree": 1, "disagree": 0, "too_close_to_tell": 2}, "mean_difference": -0.0367, "mean_absolute_difference_as_percent_of_the_mean_size": null, "mean_absolute_difference_in_changes_between_members_as_percent_of_their_mean_size": null}}}, {"quantity": "O 1s binding energy from the Fermi level, in eV", "methods_and_checks": ["Plane-wave PAW DFT in VASP 6.6.1, as the difference of total energies with and without a core hole, corrected on a surface for the hole's periodic images. Each functional takes the same structure, which r²SCAN+rVV10 in our DFT code relaxed, mostly from a learned potential's proposal. Each element's binding energies are tied to one measured line, so the functionals' agreement on their size shows little, and it's their changes between members that test them. The runs have a frozen core, and on our test molecules r²SCAN's 2p shifts of Al, Si, P and S were on average 6 to 7% larger than all-electron PySCF's, by up to 0.6 eV, and some metals' were off by as large a share or more. A small shift whose initial- and final-state parts nearly cancel can be off by a larger one. A member with unlike atoms of an element gives the sort that its note names. Unless the quantity names an element, that atom can be of another element from one member to the next, as the one that binds comes first. Outside metals each face has its own zero, its vacuum level, so a change of binding energy between faces includes that of their potentials, and spectra wouldn't show it as it stands. Members can differ in their site and coverage, and their own records have the known errors."], "members": [{"member": "CO", "note": "1s of O in CO, bonded to C", "r²SCAN": 530.74, "RPBE": 530.69, "PBEsol": 530.76}, {"member": "O2", "note": "1s of O in O2, bonded to O, and to 2 Co of the surface", "r²SCAN": 530.75, "RPBE": 530.85, "PBEsol": 531.06}], "agreement": {"margin": 0.1, "all methods": {"on_each_member's_sign": {"agree": 2, "disagree": 0}, "on_each_pair's_order": {"agree": 0, "disagree": 0, "too_close_to_tell": 1}}, "RPBE against r²SCAN": {"on_each_member's_sign": {"agree": 2, "disagree": 0}, "on_each_pair's_order": {"agree": 0, "disagree": 0, "too_close_to_tell": 1}, "mean_difference": 0.025, "mean_absolute_difference_as_percent_of_the_mean_size": 0.0, "mean_absolute_difference_in_changes_between_members_as_percent_of_their_mean_size": null}, "PBEsol against r²SCAN": {"on_each_member's_sign": {"agree": 2, "disagree": 0}, "on_each_pair's_order": {"agree": 0, "disagree": 0, "too_close_to_tell": 1}, "mean_difference": 0.165, "mean_absolute_difference_as_percent_of_the_mean_size": 0.0, "mean_absolute_difference_in_changes_between_members_as_percent_of_their_mean_size": null}}}]}